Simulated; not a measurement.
{"formula": "Ti6WSn", "space_group": "Amm2", "property": "relaxed structure and formation energy", "method": {"name": "r²SCAN", "program": "dft", "known_error": "On alloys and other crystals with few anions or none in our tests, it missed measured formation enthalpies by 0.05 eV per atom and volumes by 1.5% on average. Its competing phases and elements may have used any of our builds. Put on one zero, their energies agreed within 0.13 meV per atom in nine of ten, but about one magnetic run in fifty ended in another state."}, "notes": ["A learned potential took the relaxation's first steps, and DFT finished it. No distortion of lower symmetry was looked for, except any that an order of spins or orbitals brings, so the crystal may be unstable against one.", "The values with spin–orbit coupling rest on a further run, with no atom moved and the spins started along c. All the others leave it out.", "The hull is built from a list of measured and predicted phases of these elements, in the same method. Most of those were relaxed by a learned potential and then loosely by DFT, which in a few left the potential's cell as it was.", "In our tests the cohesive energies of 22 transition metals missed by 0.4 eV per atom on average, and a compound carries its elements' errors in proportion.", "The states at the Fermi level are averaged over about 0.1 eV.", "A label such as Ti1 counts that element's sites, in the structure's order.", "The formation energy is relative to ω-Ti (lower in r²SCAN than its usual form), bcc W and grey Sn.", "Our list of phases has no other structure of this formula, so none was compared.", "r²SCAN puts grey tin, the reference for Sn, about 0.1 eV per atom too far below white tin, the metal (against the real difference in Mehl et al., arXiv:2010.07168). So a metal's formation energy can be about 0.1 eV too high for each Sn atom, as our fit to measured intermetallics also finds, with a wide scatter. That changes its energy above the hull only where elemental Sn is a competing phase.", "r²SCAN can give a metal moments that are too large, or that the real one lacks, and can choose the wrong order."], "values": {"formation_energy_eV_per_atom": -0.119, "energy_above_hull_meV_per_atom": 66, "cohesive_energy_eV_per_atom": 5.04, "band_gap_eV": 0.0, "states_at_fermi_level_per_eV_per_atom": 0.88, "unenhanced_sommerfeld_coefficient_mJ_per_K2_per_mol_of_atoms": 2.08, "density_g_per_cm3": 7.07, "volume_Å3_per_atom": 17.32, "magnetic_order": "antiferromagnetic", "kind_of_order_is_decided_in_this_method": true, "net_moment_μB_per_formula_unit": 0.0, "formation_energy_with_spin_orbit_eV_per_atom": -0.113, "band_gap_with_spin_orbit_eV": 0.0, "states_at_fermi_level_with_spin_orbit_per_eV_per_atom": 0.89, "dimensions_of_bonding": 3, "is_polar": true, "nearest_neighbours_Å": {"Ti–Ti": 2.71, "Ti–W": 2.72, "Ti–Sn": 2.86}, "neighbours": {"Ti1": "10 Ti at 2.76 to 3.09 Å, 2 Sn at 3.24 Å and 2 W at 3.34 Å", "Ti2": "10 Ti at 2.71 to 3.09 Å and 2 W at 3.31 Å", "Ti3": "9 Ti at 2.71 to 3.28 Å, 2 W at 2.75 and 2.98 Å and 2 Sn at 2.88 Å", "Ti4": "2 W at 2.72 Å, 9 Ti at 2.86 to 3.28 Å and 2 Sn at 2.86 and 2.88 Å", "W": "12 Ti at 2.72 to 3.34 Å and 2 Sn at 3.24 Å", "Sn": "10 Ti (2 at 2.86, 6 at 2.88 and 2 at 3.24 Å) and 2 W at 3.24 Å"}, "lowest_mixture_of_other_formulas": [{"formula": "Ti3Sn", "space_group": "Pm-3n", "share_of_atoms": 0.5, "formation_energy_eV_per_atom": -0.344, "structure_is_by_analogy": true}, {"formula": "Ti", "share_of_atoms": 0.344}, {"formula": "TiW4", "space_group": "R-3m", "share_of_atoms": 0.156, "formation_energy_eV_per_atom": -0.085, "structure_is_from": "our own calculations"}], "energy_above_that_mixture_meV_per_atom": 66}, "structure": {"cell": {"a": 4.457, "b": 6.689, "c": 9.296}, "sites": [["Ti", "2a", 0, 0, 0], ["Ti", "2b", 0.5, 0, 0.2303], ["Ti", "4d", 0, 0.2281, 0.2476], ["Ti", "4e", 0.5, 0.2333, 0.49], ["W", "2a", 0, 0, 0.4942], ["Sn", "2b", 0.5, 0, 0.7475]], "relaxed_in": "r²SCAN", "before_relaxation": {"source": "a calculated one from the Alexandria database", "space_group": "Amm2", "cell": {"a": 4.432, "b": 6.716, "c": 9.298}, "sites": [["Ti", "2a", 0, 0, 0], ["Ti", "2b", 0.5, 0, 0.2098], ["Ti", "4d", 0, 0.227, 0.2453], ["Ti", "4e", 0.5, 0.2317, 0.4775], ["W", "2a", 0, 0, 0.488], ["Sn", "2b", 0.5, 0, 0.736]]}}, "run_times": {"relaxation_and_ground_state": ["The learned potential PET-MAD, first guess at the structure, which DFT may not use (8 atoms): 14 s on 4 vCPUs (Intel Xeon).", "r²SCAN single point, 5 runs (8 atoms, spin-polarised): from 77 s (72 k-points) to 6.4 min (240 k-points, light settings) on 4 vCPUs (Intel Xeon), summing to 20 min.", "r²SCAN relaxation, 4 runs (7 steps): from 17 s (8 atoms, 288 k-points) to 59 s (16 atoms, 140 k-points, spin-polarised) on 16 vCPUs (Intel Xeon), summing to 2.2 min.", "r²SCAN single point, 21 runs (8 atoms): from 15 s (256 k-points, light settings) to 74 s (240 k-points, spin-polarised, light settings) on 4 vCPUs (Intel Xeon), summing to 15 min.", "r²SCAN single point, 8 runs (spin-polarised): from 16 s (16 atoms, 120 k-points, light settings) to 76 s (16 atoms, 324 k-points) on 16 vCPUs (Intel Xeon), summing to 4.9 min.", "r²SCAN single point with band energies (16 atoms, 324 k-points, bands at 162 k-points, spin-polarised): 2.6 min on 16 vCPUs (Intel Xeon).", "r²SCAN single point with density of states (16 atoms, 108 k-points, 864-point k-mesh for the density of states, spin-polarised): 62 s on 16 vCPUs (Intel Xeon).", "r²SCAN+SOC single point with density of states (16 atoms, 108 k-points, 864-point k-mesh for the density of states): 3.2 min on 16 vCPUs (Intel Xeon).", "Together these used 6.1 vCPU-hours."]}}